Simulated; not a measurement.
{"series": "Permittivity and gap: perovskite BaZrO₃ with 1 La for Ba and 1 M for Ba in 8 formula units, in the lowest arrangement found, stress-free", "what_changes": "M", "about": "These values are gathered from the members' own records, and the series may have further members that aren't given here. A pair of members is compared in the methods that have both. The methods disagree on it if two put it in opposite orders, each by more than any stated margin, and it's otherwise too close to tell if one is within that margin. Signs are counted likewise. A percentage is null where the mean size is within the margin. Agreement between methods doesn't show that they're right.", "quantities": [{"quantity": "1000 over the mean static permittivity", "methods_and_checks": ["DFT in VASP at 0 K, in small ordered cells, from structures that the learned potential PET-MAD proposed. Each functional has its own relaxations. A ferroelectric cell's permittivity is that of one frozen domain. So a dopant or strain that makes it more polar can lower it here, and yet raise it at room temperature, by bringing the Curie point nearer. No such permittivity has a check against measurements. Of the checks against measurements that bear on such cells, r²SCAN+rVV10 passed 2 and missed 1, as the members' records say. It missed the check of changes with doping and alloying. A doped cell is one arrangement in one shape of cell, either of which can decide the sign of a change."], "members": [{"member": "K", "note": "Its own record lists a doubt.", "r²SCAN+rVV10": 20.4, "PBEsol": 18.7, "LDA": 22.6}, {"member": "Li", "note": "By formal charges, its ions' shifts give a polarisation in µC/cm² of 6.8 in r²SCAN+rVV10, 7.8 in PBEsol and 8.6 in the LDA. Its own record lists a doubt.", "r²SCAN+rVV10": 16.5, "PBEsol": 14.6, "LDA": 20.2}, {"member": "Na", "r²SCAN+rVV10": 19.1, "PBEsol": 17.3, "LDA": 21.5}], "agreement": {"margin": 0.4, "all methods": {"on_each_member's_sign": {"agree": 3, "disagree": 0}, "on_each_pair's_order": {"agree": 3, "disagree": 0}}, "PBEsol against r²SCAN+rVV10": {"on_each_member's_sign": {"agree": 3, "disagree": 0}, "on_each_pair's_order": {"agree": 3, "disagree": 0}, "mean_difference": -1.8, "mean_absolute_difference_as_percent_of_the_mean_size": 9.6, "mean_absolute_difference_in_changes_between_members_as_percent_of_their_mean_size": 5.1}, "LDA against r²SCAN+rVV10": {"on_each_member's_sign": {"agree": 3, "disagree": 0}, "on_each_pair's_order": {"agree": 3, "disagree": 0}, "mean_difference": 2.77, "mean_absolute_difference_as_percent_of_the_mean_size": 14.8, "mean_absolute_difference_in_changes_between_members_as_percent_of_their_mean_size": 38.5}}}, {"quantity": "the permittivity between fields of ±1 MV/cm along the most polarisable axis", "methods_and_checks": ["DFT in VASP at 0 K, in small ordered cells, from structures that the learned potential PET-MAD proposed. Each functional has its own relaxations. For such cells it has no check against measurements. A doped cell is one arrangement in one shape of cell, either of which can decide the sign of a change."], "members": [{"member": "K", "note": "Its own record lists a doubt.", "r²SCAN+rVV10": 47.3, "PBEsol": 54.0, "LDA": 44.3}, {"member": "Li", "note": "The field switches it in PBEsol. Its own record lists a doubt.", "r²SCAN+rVV10": 78.8, "PBEsol": 108.0, "LDA": 79.2}, {"member": "Na", "r²SCAN+rVV10": 62.2, "PBEsol": 69.8, "LDA": 49.4}], "agreement": {"margin": 2.4, "all methods": {"on_each_member's_sign": {"agree": 3, "disagree": 0}, "on_each_pair's_order": {"agree": 3, "disagree": 0}}, "PBEsol against r²SCAN+rVV10": {"on_each_member's_sign": {"agree": 3, "disagree": 0}, "on_each_pair's_order": {"agree": 3, "disagree": 0}, "mean_difference": 14.5, "mean_absolute_difference_as_percent_of_the_mean_size": 23.1, "mean_absolute_difference_in_changes_between_members_as_percent_of_their_mean_size": 71.4}, "LDA against r²SCAN+rVV10": {"on_each_member's_sign": {"agree": 3, "disagree": 0}, "on_each_pair's_order": {"agree": 3, "disagree": 0}, "mean_difference": -5.13, "mean_absolute_difference_as_percent_of_the_mean_size": 8.6, "mean_absolute_difference_in_changes_between_members_as_percent_of_their_mean_size": 41.9}}}, {"quantity": "the gap, in eV", "methods_and_checks": ["DFT in VASP at 0 K, in small ordered cells, from structures that the learned potential PET-MAD proposed. Each functional has its own relaxations, but for the hybrids and any G₀W₀, which are on the r²SCAN+rVV10 structures. Of the checks against measurements that bear on such cells, HSE06 passed 1 and missed none, as the members' records say. A doped cell is one arrangement in one shape of cell, either of which can decide the sign of a change."], "members": [{"member": "K", "note": "Its own record lists a doubt.", "r²SCAN+rVV10": 3.88, "PBEsol": 3.36, "LDA": 3.39, "HSE06": 4.9, "dielectric-dependent hybrid": 5.22}, {"member": "Li", "note": "Its own record lists a doubt.", "r²SCAN+rVV10": 3.91, "PBEsol": 3.39, "LDA": 3.42, "HSE06": 4.93, "dielectric-dependent hybrid": 5.27}, {"member": "Na", "r²SCAN+rVV10": 3.94, "PBEsol": 3.41, "LDA": 3.44, "HSE06": 4.97, "dielectric-dependent hybrid": 5.29}], "agreement": {"margin": 0.02, "all methods": {"on_each_member's_sign": {"agree": 3, "disagree": 0}, "on_each_pair's_order": {"agree": 2, "disagree": 0, "too_close_to_tell": 1}}, "PBEsol against r²SCAN+rVV10": {"on_each_member's_sign": {"agree": 3, "disagree": 0}, "on_each_pair's_order": {"agree": 2, "disagree": 0, "too_close_to_tell": 1}, "mean_difference": -0.523, "mean_absolute_difference_as_percent_of_the_mean_size": 13.4, "mean_absolute_difference_in_changes_between_members_as_percent_of_their_mean_size": 16.7}, "LDA against r²SCAN+rVV10": {"on_each_member's_sign": {"agree": 3, "disagree": 0}, "on_each_pair's_order": {"agree": 2, "disagree": 0, "too_close_to_tell": 1}, "mean_difference": -0.493, "mean_absolute_difference_as_percent_of_the_mean_size": 12.6, "mean_absolute_difference_in_changes_between_members_as_percent_of_their_mean_size": 16.7}, "HSE06 against r²SCAN+rVV10": {"on_each_member's_sign": {"agree": 3, "disagree": 0}, "on_each_pair's_order": {"agree": 3, "disagree": 0}, "mean_difference": 1.02, "mean_absolute_difference_as_percent_of_the_mean_size": 26.2, "mean_absolute_difference_in_changes_between_members_as_percent_of_their_mean_size": 16.7}, "dielectric-dependent hybrid against r²SCAN+rVV10": {"on_each_member's_sign": {"agree": 3, "disagree": 0}, "on_each_pair's_order": {"agree": 2, "disagree": 0, "too_close_to_tell": 1}, "mean_difference": 1.35, "mean_absolute_difference_as_percent_of_the_mean_size": 34.5, "mean_absolute_difference_in_changes_between_members_as_percent_of_their_mean_size": 33.3}}}]}